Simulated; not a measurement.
{"formula": "Zr6AuIn", "space_group": "Pm-3", "property": "orbital make-up of the electronic states", "method": {"name": "r²SCAN, with Löwdin's projections of the states", "program": "our DFT code", "known_error": "In our tests on 61 crystals, our DFT code and VASP agreed within 0.05 eV on a centre and 1 point on a share nine times in ten, but another choice of orbitals often changes a share by 10 to 60% of itself, and typically moves a centre by 0.1 eV, or by 0.3 for an early metal's d and 0.7 for a metal's p."}, "notes": ["Our DFT code projects the states on free atoms' orbitals, made orthogonal by Löwdin's method, and our own script averages over energy, so counts and shares are approximate.", "A shell's centre is the mean energy of the middle 80% of its filled states, over all its element's atoms, and its marks are the means around their 10% and 90% points. Its count includes its share of the bonds, so a formally empty shell has one too.", "Energies are from the Fermi level, and states are counted down to −12 eV, or −17 for Zr 4d, In 5s and In 5p. A shell may have gaps between its marks, so its centre is a mean and needn't be a level. Weight in a distant band can pull a mark far out, and the centre too.", "Densities of states are of both spins, and are converged to about 5%, except beside narrow peaks and in dips. Those at the Fermi level are averaged over about 0.1 eV, so beside a steep edge they take in its tail.", "The rest of the states lies in shells that aren't named, such as most elements' outer s, or in no orbital, as between the atoms. Most metals' empty p shells aren't projected on, so their neighbours' counts and shares take in part of that weight.", "These states are calculated without spin–orbit coupling, which would split Au 5d and In 5p."], "structure": {"cell": {"a": 5.565}, "sites": [["Zr", "6f", 0.2454, 0, 0.5], ["Au", "1a", 0, 0, 0], ["In", "1b", 0.5, 0.5, 0.5]], "relaxed_in": "r²SCAN", "starting_structure": "a calculated one from the Alexandria database"}, "values": {"filled_shells": {"Zr 4d": {"electrons_per_atom": 3.1, "centre_eV": -1.24, "lower_mark_eV": -3.9, "upper_mark_eV": -0.2}, "Au 5d": {"electrons_per_atom": 9.4, "centre_eV": -4.94, "lower_mark_eV": -5.1, "upper_mark_eV": -4.3}, "In 5s": {"electrons_per_atom": 1.1, "centre_eV": -6.24, "lower_mark_eV": -6.9, "upper_mark_eV": -3.9}, "In 5p": {"electrons_per_atom": 2.5, "centre_eV": -2.22, "lower_mark_eV": -3.5, "upper_mark_eV": -0.7}}, "states_at_the_fermi_level_per_eV_per_atom": 0.89, "mean_states_per_eV_per_atom_in_ranges_from_the_fermi_level": {"−1.5 to 0 eV": 1.22, "−0.3 to 0 eV": 1.14, "0 to 0.3 eV": 0.48, "0 to 1.5 eV": 0.96}, "shares_at_the_fermi_level_percent": {"Zr 4d": 86, "In 5p": 2, "Au 5d": 1, "In 5s": 1, "the rest": 10}, "states_at_the_fermi_level_per_eV_per_atom_of_its_element": {"Zr 4d": 1.02, "Au 5d": 0.088, "In 5s": 0.039, "In 5p": 0.16}}, "ground_state": {"method": "r²SCAN", "program": "our DFT code", "energy_above_hull_meV_per_atom": 1, "magnetic_order": "none"}, "notes_on_the_results": {"notes": ["Within 1.5 eV of the Fermi level the density of states, per eV and atom and averaged over about 0.1 eV, is highest (1.75) at +0.80 eV. It stays above half of that from +0.58 to +1.28 eV. Within 1.5 eV of the Fermi level it is lowest (0.36) at +0.20 eV."]}, "run_times": {"this_property": ["Our DFT code, r²SCAN single point with density of states (8 atoms, 7×7×7 k-mesh, 12×12×12 k-mesh for the density of states): 36 s on 4 vCPUs (AMD EPYC)."]}}